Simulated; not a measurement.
{"formula": "Cu6Au12Ge", "space_group": "R-3", "property": "electric field gradients and quadrupole couplings", "method": {"name": "r²SCAN", "program": "dft", "known_error": "These runs use's own PAW data, which differ from the ground state's."}, "notes": ["The gradients are for atoms at rest. Vzz is the tensor's principal value of largest size. A coupling is the size of eQVzz/h, for the isotope's tabulated quadrupole moment Q (Stone, IAEA, INDC(NDS)-0833, 2021). A site's number counts its element's sites in the structure's order.", "Spin–orbit coupling is left out, which can move the gradients at and beside Au. In our tests it moved some heavy elements' by next to nothing, and Bi's in Bi₂Se₃ by over half."], "caution": "Some of these results are doubtful; see the notes after them.", "values": {"sites": {"Cu": {"Vzz_1e21_V_per_m2": 0.46, "asymmetry": 0.81, "isotope": "63Cu", "quadrupole_coupling_size_MHz": 2.45, "highest_NQR_line_MHz": 1.35}, "Au1": {"Vzz_1e21_V_per_m2": 8.95, "asymmetry": 0.84, "Vzz_axis": "at 41° to its shortest bond (to Cu)", "isotope": "197Au", "quadrupole_coupling_size_MHz": 118, "highest_NQR_line_MHz": 65.8}, "Au2": {"Vzz_1e21_V_per_m2": -7.95, "asymmetry": 0.66, "Vzz_axis": "at 50° to its shortest bond (to Cu)", "isotope": "197Au", "quadrupole_coupling_size_MHz": 105, "highest_NQR_line_MHz": 56.2}, "Ge": {"Vzz_1e21_V_per_m2": -1.59, "asymmetry": 0.0, "isotope": "73Ge", "quadrupole_coupling_size_MHz": 7.51, "highest_NQR_line_MHz": 1.25}}}, "structure": {"cell": {"a": 12.307, "c": 6.868}, "sites": [["Cu", "18f", 0.0319, 0.2828, 0.3299], ["Au", "18f", 0.0025, 0.1389, 0.6614], ["Au", "18f", 0.0624, 0.5571, 0.6715], ["Ge", "3a", 0, 0, 0]], "relaxed_in": "r²SCAN", "starting_structure": "a calculated one from the Alexandria database"}, "ground_state": {"method": "r²SCAN", "program": "dft", "energy_above_hull_meV_per_atom": 62, "magnetic_order": "none"}, "notes_on_the_results": {"notes": ["By Löwdin's projections in the DFT code, Au1's d orbitals hold 9.74 electrons, and dxy + dx²−y² − (dxz + dyz)/2 − dz² is 0.00, with z along the axis of Vzz; Au2's d orbitals hold 9.75 electrons, and dxy + dx²−y² − (dxz + dyz)/2 − dz² is +0.01, with z along the axis of Vzz. These counts move charge from anions to cations, so they compare only between sites with like neighbours, and to about 0.03 electron. A positive imbalance makes Vzz more positive, but uneven p orbitals, which aren't counted, often outweigh it.", "The gradient at Au1 and Au2 is less sure than the known error says. Those of linear gold(I) were 11 to 38% too small, and those of square-planar gold(III) up to 1.9 mm/s off, most of all where the measured one is near zero.", "At Cu and Ge, a coarser mesh of k-points may change the gradient by up to a quarter, or by 0.04 × 10²¹ V/m² where it is small.", "Where the asymmetry is near 1, Vzz's sign and axis say little."]}, "run_times": {"this_property": ["r²SCAN single point with electric field gradients (19 atoms, 756 k-points): 46 s on 16 vCPUs (Intel Xeon).", "r²SCAN single point with electric field gradients on a coarser k-mesh as a check (19 atoms, 7×7×7 k-mesh): 3.3 min on 4 vCPUs (Intel Xeon).", "r²SCAN single point (19 atoms, 320 k-points): 37 s on 16 vCPUs (Intel Xeon).", "Together these used 35 vCPU-minutes."]}}